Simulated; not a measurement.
{"formula": "Ba2AgSbO6", "space_group": "I4/m", "property": "Seebeck coefficient against doping and temperature", "of": {"carriers": "holes"}, "method": {"name": "Boltzmann equation at a constant relaxation time, on HSE06's bands with spin–orbit coupling", "program": "The DFT code and BoltzTraP2 26.3.1", "known_error": "In our tests on 16 doped crystals with gaps under 1 eV in r²SCAN, it missed 66 measured coefficients by 20 μV/K in the median, and nine in ten by under 70. Our tests had bands that were fitted to HSE06's levels at fewer k-points."}, "notes": ["Each mass is that of one parabolic band with as many holes and the same conductivity or Seebeck coefficient.", "The values without an axis are for grains of all orientations side by side.", "While one sign of carrier conducts, the coefficient depends on how the relaxation time changes with energy, and not on its length. The second set of values has scattering in proportion to the density of states, which in doped crystals missed measurements by more, nearly always falling short, and sometimes had the wrong sign.", "Doping only moves the Fermi level in the static crystal's bands, which is crude at 10²¹ per cm³. Phonon drag and polarons are left out, and whether the crystal can be so doped or so heated isn't calculated.", "The remaining notes are on the crystal's structure and ground state.", "In our tests on oxides and fluorides of Cu or Ag that is beyond divalent, the gap in r²SCAN was typically 45 to 65% narrower than HSE06's, which may itself be too wide."], "caution": "Some of these results are doubtful; see the notes after them.", "structure": {"cell": {"a": 5.629, "c": 9.213}, "sites": [["Ag", "2a", 0, 0, 0], ["Ba", "4d", 0, 0.5, 0.25], ["Sb", "2b", 0, 0, 0.5], ["O", "4e", 0, 0, 0.2896], ["O", "8h", 0.201, 0.2992, 0]], "relaxed_in": "r²SCAN", "starting_structure": "a calculated one from the Alexandria database"}, "values": {"net_doping_per_cm3": [1e+18, 1e+19, 1e+20, 1e+21], "seebeck_coefficient_microvolt_per_K": {"300 K": [708, 510, 320, 165], "600 K": [832, 633, 436, 245], "900 K": [878, 680, 482, 286]}, "seebeck_coefficient_with_scattering_by_density_of_states_microvolt_per_K": {"300 K": [577, 380, 190, 46], "600 K": [721, 523, 326, 146], "900 K": [797, 601, 403, 214]}, "seebeck_coefficient_by_axis_microvolt_per_K": {"a": {"300 K": [716, 518, 330, 177], "600 K": [841, 643, 446, 254], "900 K": [887, 690, 492, 295]}, "c": {"300 K": [700, 502, 311, 153], "600 K": [821, 623, 425, 235], "900 K": [866, 668, 470, 274]}}, "conductivity_over_relaxation_time_1e18_per_ohm_m_s": {"300 K": [0.011, 0.11, 1.1, 9.0], "600 K": [0.0068, 0.068, 0.68, 6.3], "900 K": [0.005, 0.05, 0.5, 4.8]}, "conductivity_over_relaxation_time_by_axis_1e18_per_ohm_m_s": {"a": {"300 K": [0.0082, 0.081, 0.79, 6.8], "600 K": [0.0053, 0.053, 0.53, 5.0], "900 K": [0.0041, 0.041, 0.41, 3.9]}, "c": {"300 K": [0.018, 0.18, 1.7, 14], "600 K": [0.0098, 0.098, 0.97, 8.9], "900 K": [0.0069, 0.069, 0.68, 6.5]}}, "undoped_seebeck_coefficient_microvolt_per_K": {"900 K": -372}, "undoped_seebeck_coefficient_with_scattering_by_density_of_states_microvolt_per_K": {"900 K": -733}, "undoped_seebeck_coefficient_by_axis_microvolt_per_K": {"a": {"900 K": -602}, "c": {"900 K": 283}}, "undoped_conductivity_over_relaxation_time_1e18_per_ohm_m_s": {"900 K": 0.00021}, "undoped_conductivity_over_relaxation_time_by_axis_1e18_per_ohm_m_s": {"a": {"900 K": 0.00023}, "c": {"900 K": 0.00016}}, "undoped_carriers_of_each_sign_per_cm3": {"900 K": 1.4e+16}, "fermi_level_below_the_valence_band_top_eV": {"300 K": [-0.13, -0.07, -0.01, 0.06], "600 K": [-0.36, -0.24, -0.12, 0.0], "900 K": [-0.61, -0.43, -0.25, -0.07]}, "conductivity_mass_in_electron_masses": {"300 K": [2.5, 2.5, 2.6, 3.1], "600 K": [4.1, 4.1, 4.2, 4.5], "900 K": [5.6, 5.6, 5.7, 5.9]}, "seebeck_mass_in_electron_masses": {"300 K": [5.3, 5.3, 5.5, 7.0], "600 K": [6.9, 6.9, 6.9, 7.0], "900 K": [6.6, 6.6, 6.6, 6.5]}, "highest_power_factor_over_relaxation_time_1e10_W_per_m_K2_s": {"300 K": 24, "600 K": 38, "900 K": 39}, "doping_at_that_power_factor_per_cm3": {"300 K": 1e+21, "600 K": 1e+21, "900 K": 1e+21}, "seebeck_coefficient_at_that_power_factor_microvolt_per_K": {"300 K": 165, "600 K": 245, "900 K": 286}, "gap_of_these_bands_eV": 1.86}, "ground_state": {"method": "r²SCAN", "program": "dft", "energy_above_hull_meV_per_atom": 28, "magnetic_order": "none"}, "notes_on_the_results": {"notes": ["HSE06's levels were calculated at every k-point. A rough fit to them, from r²SCAN's bands, served only to choose the first of those k-points.", "The bands have a gap of 1.86 eV, against a gap of 0.97 eV in r²SCAN with spin–orbit coupling.", "Within 0.3 eV of their top, the valence bands have maxima at the zone-boundary point k = (0, 0, 1) (one valley), at Γ (one valley, 0.02 eV lower), at the zone-boundary point k = (0.5, 0.5, 0) (2 valleys, 0.06 eV lower), at Γ (one valley, 0.12 eV lower) and further off at other points. Here k is in the reciprocal axes of the conventional cell. Valleys with a barrier of under 15 meV between them count as one. Where two bands cross, the interpolation can make the crossing look like a valley.", "The sums count the calculated bands' states within 1.2 eV of the band edges, with BoltzTraP2's limit on the Fermi function's argument (fd._FD_XMAX) set to 60. For the second set, our script finds the mean squared velocity at each energy in bins of 0.005 meV, on up to eight randomly shifted k-meshes.", "BoltzTraP2 interpolated the bands from 250 k-points that symmetry leaves distinct, and misses further points near the edges by about 1 meV. As a check, the sums were repeated with those further points in the interpolation, with other random shifts. That changes the given tables of Seebeck coefficients and conductivities by 2% or less, with a coefficient's size taken as at least 86 μV/K and at most 500.", "The undoped values hang on the gap, and the coefficient above all on the assumption that electrons and holes have the same relaxation time. At 900 K they hold only for a perfect crystal, since a real one's defects can outnumber so few carriers. At 300 and 600 K so few carriers cross the gap that they aren't given.", "The highest power factor is sought among the dopings of 10¹⁷ to 10²¹ per cm³ that give the coefficient the carriers' own sign, and leave the Fermi level within 0.5 eV of the gap. At 300, 600 and 900 K it is still rising at one of those limits."]}, "run_times": {"this_property": ["r²SCAN+SOC single point with band energies, 5 runs (10 atoms, 4×4×4 k-mesh): from 11 s (bands at 40 k-points) to 24 s (bands at 116 k-points) on 16 vCPUs (AMD EPYC), summing to 82 s.", "r²SCAN+SOC single point with band energies (10 atoms, 4×4×4 k-mesh, bands at 6 k-points): 16 s on 4 vCPUs (AMD EPYC).", "Gaussian-process model of a hybrid's correction to the bands, 4 runs: 2 to 4 s each on 4 vCPUs (Intel Xeon), summing to 11 s.", "HSE06+SOC single point with band energies, 3 runs (10 atoms, 3×3×3 k-mesh, light settings): from 30 s (bands at 24 k-points) to 50 s (bands at 19 k-points) on 16 vCPUs (AMD EPYC), summing to 2.0 min.", "HSE06+SOC single point with band energies, 3 runs (10 atoms, 3×3×3 k-mesh, light settings): from 84 s (bands at 3 k-points) to 13 min (bands at 147 k-points) on 16 vCPUs (Intel Xeon), summing to 23 min.", "BoltzTraP2, band interpolation and Boltzmann transport, 2 runs (10 atoms, 11 bands): 16 s (290 irreducible k-points) and 17 s (250 irreducible k-points) on 4 vCPUs (AMD EPYC).", "BoltzTraP2, band interpolation and search for valleys (10 atoms, 11 bands, 250 irreducible k-points): 4 s on 4 vCPUs (AMD EPYC).", "Together these used 7.0 vCPU-hours."]}}